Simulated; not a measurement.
{"formula": "CrRuAs", "space_group": "P-62m", "property": "magnetic ground state among collinear orders", "method": {"name": "r²SCAN", "program": "dft", "known_error": "On metals of V to Ni other than oxides and halides in our tests, it told rightly whether a magnet has a net moment or is an antiferromagnet in 82 of 96, made strong magnets' net moments 14% too large on average, and gave moments to 13 of 22 that have no magnetic order. Its competing phases and elements may have used any of our builds. Put on one zero, their energies agreed within 0.13 meV per atom in nine of ten, but about one magnetic run in fifty ended in another state."}, "notes": ["The moments are spins alone, and a site's is that within a sphere whose radius is about 0.4 of its atom's shortest bond.", "r²SCAN puts the magnetic metals Cr, Fe and Co too low in energy beside many of their compounds, so one that has been made can seem unstable, most of all where that element is among its competing phases.", "Plain r²SCAN's moments in the antiferromagnetic metals that we tested were about right where the measured ones are large, but 1 to 2 μB too high where those are about 2 μB or less. Plain r²SCAN also gives moments, small or large, to many metals that have no magnetic order.", "r²SCAN's large moments on Cr made several metals' volumes over 5% too large in our tests."], "caution": "Some of these results are doubtful; see the notes after them.", "values": {"magnetic_order": "antiferromagnetic", "kind_of_order_is_decided_in_this_method": true, "net_moment_μB_per_formula_unit": 0.0, "site_moments_μB": {"Cr": [3.24, -3.24]}, "list_of_orders": [{"order": "the ground state's order (spins opposed in 2/3 of the Cr–Cr pairs at 3.43 Å, all at 3.64 Å, 2/3 at 4.52 Å and none at 6.49 Å)", "energy_meV_per_magnetic_atom": -55}, {"order": "spins opposed in 2/3 of the Cr–Cr pairs at 3.43 Å, none at 3.64 Å, none at 4.52 Å and 2/3 at 6.49 Å", "energy_meV_per_magnetic_atom": -45}, {"order": "spins opposed in 2/3 of the Cr–Cr pairs at 3.43 Å, none at 3.64 Å, 2/3 at 4.52 Å and none at 6.49 Å", "energy_meV_per_magnetic_atom": -34}, {"order": "spins opposed in 2/3 of the Cr–Cr pairs at 3.43 Å, all at 3.64 Å, 2/3 at 4.52 Å and 2/3 at 6.49 Å", "energy_meV_per_magnetic_atom": -13.2}, {"order": "parallel spins", "energy_meV_per_magnetic_atom": 0}]}, "structure": {"cell": {"a": 6.412, "c": 3.721}, "sites": [["Cr", "3f", 0.4062, 0, 0], ["Ru", "3g", 0.7449, 0, 0.5], ["As", "1a", 0, 0, 0], ["As", "2d", "1/3", "2/3", 0.5]], "relaxed_in": "r²SCAN", "starting_structure": "a calculated one from the Open Quantum Materials Database"}, "ground_state": {"method": "r²SCAN", "program": "dft", "energy_above_hull_meV_per_atom": 30}, "notes_on_the_results": {"notes": ["By their coarse meshes of k-points, the list's energies can be several meV off.", "The crystal lies 30 meV per atom above another structure of this formula, one from the Materials Project in space group Pnma.", "Spins are opposed in 2/3 of the Cr–Cr pairs at 3.37 Å and in all at 3.72 Å.", "This is the lowest state found from nine collinear starts. The list's distances and energies, per Cr, are from rougher runs with fewer k-points, on the structure relaxed from parallel spins. With the two compared states relaxed and with the full k-points, this state lies 78 meV per Cr below parallel spins. The list leaves out further states, from −13.0 up.", "By our own fit to the orders' energies, the Cr–Cr pairs at 3.43 Å favour opposed spins, yet this order has 1/3 of them parallel. So a non-collinear order, which this search leaves out, is likely to be lower.", "In its magnetic order, a distortion shifts atoms by up to 0.04 Å, which is averaged out in the structure that is given."]}}